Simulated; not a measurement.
{"material": "amorphous SiO₂/largely crystalline HfO₂ with an oxide layer of 75% Ga and 25% Tl", "family": "dipole layers between amorphous silica and largely crystalline hafnia", "design": {"dopant": "Tl", "codopant": "Ga", "share": 75}, "added_cations_1e14_per_cm2": {"Ga": 5.44, "Tl": 1.81}, "method": "Learned potentials made this structure. NEP89 quenched the two films, and PET-MAD relaxed them, and then, with every mass set to 25 u, melted the middle of the stack at 5000 K, held it at 3200 K for 4.5 ps, cooled it to 1400 K in 9 ps and then to 100 K, and relaxed it. r²SCAN at 500 eV (PAW, Γ point, dipole correction) then relaxed it for up to 12 steps, towards 0.12 eV/Å. Atoms tagged 0 stayed where the potentials put them, and those tagged 2 moved as one body. The undoped stacks' and crystalline oxides' values were calculated beforehand in the DFT code, with the same PAW files. A threshold shift is the vacuum step of a blank, which is the same stack with a layer of HfO₂, less this stack's.", "check_against_measurements": "This method missed its check: for six elements, differences between mean shifts were 0.32 V off, where 0.25 was allowed and predicting no change gives 0.44. That supports a large change's direction, and not its size. The other quantities are unchecked. No measured shift was compared for Ga. No measured shift was compared for Tl.", "limits": "There is no silicon channel, gate metal or fixed charge, and the layer was put at the interface by hand. The potentials have no explicit long-range electrostatics. PET-MAD's energies favour large dipoles more than r²SCAN's do, so it probably exaggerates differences between layers. The slab's free faces can set its gap. The melt's height is fixed by an assumed volume for each oxide, which the added thickness mostly repeats.", "note": "This is one small glass. Its step scatters from glass to glass by 0.6 to 1.2 V, depending on the layer, so only the mean of many is a prediction. A state's shares are as the DFT code divides it among the atoms, and another division would give other shares.", "zero_of_the_shifts": "The blank only adds HfO₂ to HfO₂, which should shift nothing, yet its vacuum step lies 0.26 ± 0.05 V from that of the stack with no layer, for an unknown cause. So the zero of these shifts is unsure by about that much, and those from the blank were mostly more negative than the measured ones.", "threshold_shift_of_all_cells_V": {"mean": -0.435, "standard_error": 0.077, "cells": 125, "mean_from_the_stack_with_no_layer": -0.174}, "r2SCAN": {"vacuum_step_hafnia_less_silica_eV": -2.291, "slab_gap_eV": 3.967, "highest_filled_state_shares": {"O": 0.96, "Si": 0.03, "Hf": 0.01, "Ga": 0.01, "Tl": 0.0}, "lowest_empty_state_shares": {"O": 0.4, "Si": 0.01, "Hf": 0.41, "Ga": 0.03, "Tl": 0.14}, "threshold_shift_V": 1.315, "largest_force_left_eV_per_angstrom": 0.06, "dopants": {"Ga": {"effective_coordination_number": 4.43, "oxygen_bond_angstrom": 1.892, "share_of_its_oxygens_on_Si": 0.3, "share_of_its_oxygens_on_Hf": 0.65}, "Tl": {"effective_coordination_number": 3.94, "oxygen_bond_angstrom": 2.759, "share_of_its_oxygens_on_Si": 0.38, "share_of_its_oxygens_on_Hf": 0.75}}, "Si_O_Si_bridges": 43, "oxygens_on_one_Si": 10, "O_O_bonds": 0}, "structure_from_the_learned_potentials": {"cell_angstrom": [10.5, 10.5, 29.0], "elements": "O O O O O O Si O Si Si Si O O O O O Si Si Si O O O O O O Si Si Si O O O Si O O O O Si O O O O Si O O O O Si Si O O Si Si O O Si O O O O O Si Si Si Si O O O Si O O O Si O O Hf O O Hf O Hf O O O Hf O Hf O O O O Hf O Hf Hf Hf Hf O O O O O O Hf O O O Hf O Hf O O O O Hf O O Hf Hf O O O Hf O O Hf O Hf O O O Hf Hf O O O Hf Hf O O O O Hf O O Ga Ga O O O O O Ga Tl Tl O O Ga Ga Ga O O O", "tags": "101110011011010001010010011000100001011110010000100011110011111001010101211122122221221112212111211211222111121122221212211221122111221221112221111111111111111111", "positions_angstrom": [[7.768, 2.622, 9.877], [5.072, 6.774, 6.596], [5.86, 5.836, 9.867], [7.995, 4.33, 11.829], [1.086, 6.712, 9.877], [7.881, 7.636, 6.258], [1.552, 8.604, 6.601], [6.09, 8.155, 11.13], [4.267, 5.595, 9.85], [4.148, 9.952, 6.433], [8.408, 0.103, 11.761], [2.022, 5.792, 12.265], [2.979, 3.093, 6.503], [3.417, 2.465, 12.433], [3.766, 5.393, 8.325], [9.77, 1.144, 8.69], [4.413, 2.364, 6.734], [6.556, 8.33, 12.678], [8.202, 1.289, 9.094], [3.981, 4.217, 10.62], [1.189, 4.68, 8.084], [5.832, 3.13, 6.426], [1.819, 0.408, 12.234], [2.469, 7.542, 7.465], [9.342, 5.638, 5.537], [2.048, 6.936, 11.15], [3.376, 0.881, 12.043], [9.357, 4.074, 5.984], [6.7, 7.83, 8.45], [0.802, 9.751, 7.464], [3.555, 6.895, 10.527], [0.252, 5.694, 8.946], [4.373, 0.968, 5.886], [9.897, 6.681, 7.945], [2.63, 5.498, 6.002], [8.19, 6.759, 10.542], [3.447, 0.871, 8.887], [8.252, 1.661, 12.241], [0.729, 9.834, 10.001], [5.902, 2.776, 11.786], [9.856, 5.888, 12.546], [7.42, 2.819, 6.706], [1.883, 1.278, 8.704], [4.779, 4.738, 13.1], [0.444, 3.66, 5.896], [4.423, 2.023, 8.322], [1.805, 4.212, 6.628], [0.62, 0.262, 8.704], [7.424, 9.712, 12.674], [3.784, 10.035, 8.026], [9.432, 7.019, 6.405], [6.34, 7.835, 6.872], [4.368, 0.082, 12.999], [9.84, 4.875, 10.012], [6.735, 7.188, 9.965], [1.575, 8.321, 11.896], [8.34, 2.939, 5.298], [7.462, 1.465, 7.639], [5.634, 8.545, 14.091], [3.754, 0.646, 10.465], [4.504, 3.588, 12.016], [8.977, 5.506, 11.26], [9.276, 6.622, 16.374], [3.541, 6.37, 7.05], [8.438, 3.956, 7.382], [7.982, 0.056, 10.168], [2.795, 9.296, 5.728], [7.465, 2.874, 11.442], [5.598, 9.187, 6.308], [9.876, 10.021, 12.143], [0.24, 7.899, 5.861], [0.889, 9.758, 11.594], [7.746, 3.071, 21.684], [3.197, 9.107, 15.475], [2.596, 6.606, 19.574], [0.892, 1.246, 16.574], [7.745, 10.072, 21.684], [3.907, 1.317, 22.181], [0.777, 10.473, 19.17], [1.242, 6.566, 23.276], [7.79, 1.319, 23.641], [10.274, 6.568, 21.882], [10.273, 3.068, 21.884], [4.874, 1.36, 17.43], [2.537, 4.817, 23.652], [1.242, 3.066, 23.277], [3.777, 8.277, 20.112], [3.384, 1.268, 15.753], [0.554, 2.721, 19.141], [7.789, 4.818, 23.639], [6.496, 3.065, 23.271], [3.546, 10.381, 17.941], [9.159, 4.817, 22.169], [2.424, 3.196, 19.614], [0.85, 5.604, 13.834], [7.601, 9.962, 19.556], [0.096, 1.316, 23.697], [3.444, 2.949, 17.916], [1.263, 3.75, 14.287], [5.35, 1.316, 23.702], [1.073, 4.188, 16.967], [2.601, 6.419, 14.797], [1.242, 10.065, 23.277], [0.095, 4.818, 23.698], [2.496, 6.57, 21.695], [6.294, 5.618, 18.676], [7.468, 2.866, 19.344], [6.608, 8.321, 19.234], [2.144, 2.969, 15.864], [10.272, 10.066, 21.886], [9.56, 6.906, 18.033], [5.81, 0.375, 15.968], [5.02, 10.066, 21.889], [6.496, 6.565, 23.27], [2.537, 1.32, 23.653], [5.349, 8.315, 23.702], [4.733, 4.838, 17.669], [9.16, 1.317, 22.169], [1.199, 5.121, 19.533], [2.494, 3.071, 21.694], [7.747, 6.57, 21.684], [7.716, 6.708, 19.496], [3.261, 6.493, 17.629], [2.537, 8.319, 23.651], [3.909, 8.316, 22.179], [1.328, 8.101, 19.577], [10.18, 4.498, 18.274], [5.349, 4.816, 23.702], [7.788, 8.318, 23.638], [8.675, 4.718, 19.858], [2.626, 9.906, 19.648], [10.131, 1.217, 18.177], [0.095, 8.315, 23.699], [5.02, 3.066, 21.889], [3.872, 4.069, 15.844], [6.496, 10.065, 23.271], [9.16, 8.316, 22.168], [0.047, 6.762, 15.401], [8.754, 1.338, 19.999], [3.348, 1.362, 20.115], [5.021, 6.565, 21.887], [3.907, 4.816, 22.18], [2.494, 10.072, 21.695], [3.809, 4.801, 19.856], [4.604, 10.099, 14.725], [10.394, 8.653, 18.569], [6.012, 3.17, 17.795], [8.798, 2.817, 17.877], [8.038, 7.614, 16.012], [8.966, 9.971, 17.999], [5.513, 5.944, 15.792], [6.622, 7.12, 14.976], [7.547, 3.5, 15.269], [8.288, 10.222, 15.359], [9.047, 8.379, 20.072], [8.896, 5.062, 16.59], [2.407, 7.553, 16.236], [4.12, 5.398, 14.611], [2.234, 10.365, 16.49], [6.345, 0.997, 18.994], [1.182, 8.786, 17.012], [7.264, 6.983, 13.251]]}, "structure_after_r2SCAN": {"cell_angstrom": [10.5, 10.5, 29.0], "elements": "O O O O O O Si O Si Si Si O O O O O Si Si Si O O O O O O Si Si Si O O O Si O O O O Si O O O O Si O O O O Si Si O O Si Si O O Si O O O O O Si Si Si Si O O O Si O O O Si O O Hf O O Hf O Hf O O O Hf O Hf O O O O Hf O Hf Hf Hf Hf O O O O O O Hf O O O Hf O Hf O O O O Hf O O Hf Hf O O O Hf O O Hf O Hf O O O Hf Hf O O O Hf Hf O O O O Hf O O Ga Ga O O O O O Ga Tl Tl O O Ga Ga Ga O O O", "tags": "101110011011010001010010011000100001011110010000100011110011111001010101211122122221221112212111211211222111121122221212211221122111221221112221111111111111111111", "positions_angstrom": [[7.766, 2.615, 9.878], [5.072, 6.774, 6.596], [5.833, 5.816, 9.871], [7.972, 4.305, 11.812], [1.079, 6.722, 9.859], [7.881, 7.636, 6.258], [1.552, 8.604, 6.601], [6.018, 8.167, 11.072], [4.242, 5.573, 9.852], [4.148, 9.952, 6.433], [8.374, 0.068, 11.746], [1.943, 5.723, 12.214], [2.979, 3.093, 6.503], [3.376, 2.452, 12.426], [3.766, 5.393, 8.325], [9.77, 1.144, 8.69], [4.413, 2.364, 6.734], [6.462, 8.3, 12.624], [8.202, 1.289, 9.094], [3.942, 4.176, 10.579], [1.189, 4.68, 8.084], [5.832, 3.13, 6.426], [1.79, 0.388, 12.226], [2.469, 7.542, 7.465], [9.342, 5.638, 5.537], [2.018, 6.911, 11.148], [3.336, 0.874, 12.016], [9.357, 4.074, 5.984], [6.7, 7.83, 8.45], [0.802, 9.751, 7.464], [3.538, 6.862, 10.558], [0.252, 5.694, 8.946], [4.373, 0.968, 5.886], [9.897, 6.681, 7.945], [2.63, 5.498, 6.002], [8.14, 6.756, 10.509], [3.447, 0.871, 8.887], [8.192, 1.621, 12.244], [0.72, 9.826, 9.997], [5.868, 2.751, 11.759], [9.761, 5.957, 12.484], [7.42, 2.819, 6.706], [1.883, 1.278, 8.704], [4.742, 4.719, 13.046], [0.444, 3.66, 5.896], [4.423, 2.023, 8.322], [1.805, 4.212, 6.628], [0.62, 0.262, 8.704], [7.391, 9.642, 12.636], [3.784, 10.035, 8.026], [9.432, 7.019, 6.405], [6.34, 7.835, 6.872], [4.348, 0.068, 12.938], [9.819, 4.875, 9.994], [6.688, 7.179, 9.944], [1.543, 8.295, 11.899], [8.34, 2.939, 5.298], [7.462, 1.465, 7.639], [5.516, 8.524, 14.02], [3.742, 0.647, 10.457], [4.467, 3.557, 11.972], [8.916, 5.498, 11.21], [9.052, 6.541, 16.228], [3.541, 6.37, 7.05], [8.438, 3.956, 7.382], [7.969, 0.046, 10.153], [2.795, 9.296, 5.728], [7.434, 2.848, 11.434], [5.598, 9.187, 6.308], [9.845, 10.0, 12.135], [0.24, 7.899, 5.861], [0.86, 9.735, 11.586], [7.465, 2.964, 21.494], [3.005, 9.016, 15.326], [2.32, 6.503, 19.396], [0.671, 1.152, 16.403], [7.464, 9.965, 21.495], [3.626, 1.21, 21.991], [0.5, 10.372, 19.002], [0.961, 6.46, 23.086], [7.508, 1.212, 23.451], [9.993, 6.462, 21.692], [9.992, 2.961, 21.694], [4.623, 1.272, 17.338], [2.255, 4.71, 23.462], [0.961, 2.96, 23.087], [3.502, 8.176, 19.925], [3.18, 1.166, 15.577], [0.285, 2.615, 18.967], [7.508, 4.712, 23.45], [6.215, 2.959, 23.081], [3.273, 10.287, 17.772], [8.878, 4.711, 21.979], [2.154, 3.096, 19.426], [0.713, 5.536, 13.743], [7.349, 9.861, 19.369], [-0.185, 1.21, 23.507], [3.163, 2.84, 17.731], [1.067, 3.655, 14.113], [5.069, 1.209, 23.512], [0.807, 4.045, 16.781], [2.426, 6.354, 14.688], [0.961, 9.959, 23.087], [-0.186, 4.711, 23.508], [2.215, 6.463, 21.505], [6.052, 5.536, 18.509], [7.228, 2.769, 19.17], [6.36, 8.22, 19.078], [1.936, 2.868, 15.68], [9.991, 9.96, 21.696], [9.343, 6.793, 17.886], [5.61, 0.299, 15.913], [4.739, 9.96, 21.699], [6.215, 6.459, 23.08], [2.256, 1.213, 23.464], [5.068, 8.209, 23.512], [4.486, 4.766, 17.523], [8.878, 1.21, 21.979], [0.944, 5.009, 19.326], [2.213, 2.964, 21.504], [7.466, 6.464, 21.494], [7.474, 6.611, 19.309], [3.012, 6.394, 17.473], [2.256, 8.212, 23.461], [3.628, 8.21, 21.99], [1.06, 7.997, 19.397], [9.921, 4.393, 18.075], [5.068, 4.71, 23.512], [7.507, 8.211, 23.449], [8.422, 4.602, 19.684], [2.349, 9.799, 19.462], [9.887, 1.123, 17.98], [-0.186, 8.209, 23.509], [4.739, 2.96, 21.699], [3.652, 3.992, 15.69], [6.215, 9.959, 23.081], [8.879, 8.21, 21.979], [-0.134, 6.657, 15.316], [8.506, 1.231, 19.816], [3.104, 1.262, 19.924], [4.74, 6.459, 21.698], [3.626, 4.71, 21.991], [2.213, 9.966, 21.505], [3.544, 4.699, 19.678], [4.429, 10.04, 14.652], [10.14, 8.574, 18.384], [5.741, 3.084, 17.686], [8.531, 2.706, 17.679], [7.843, 7.57, 15.899], [8.712, 9.872, 17.817], [5.297, 5.894, 15.707], [6.423, 7.055, 14.886], [7.18, 3.449, 15.12], [8.057, 10.256, 15.227], [8.794, 8.288, 19.892], [8.625, 4.989, 16.416], [2.191, 7.492, 16.103], [3.937, 5.344, 14.493], [2.0, 10.279, 16.294], [6.091, 0.897, 18.855], [0.958, 8.718, 16.85], [7.101, 6.915, 13.177]]}, "run_times": ["melt and quench of 2 cells with the learned potential PET-MAD, 64 runs (162 atoms): 3,101 to 7,456 s each on 4 vCPUs (AMD EPYC, Intel Xeon).", "r²SCAN relaxation, 126 runs (162 atoms): 112 to 1,014 s each on 16 vCPUs (AMD EPYC, Intel Xeon).", "HSE06 single point, 4 runs (162 atoms): 435 to 557 s each on 16 vCPUs (AMD EPYC)."]}